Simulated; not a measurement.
{"formula": "Li4PdP2S8", "space_group": "P-1", "property": "Bader charges", "method": {"name": "r²SCAN, with Bader's analysis of the density", "program": "our DFT code", "known_error": "In our tests on over 100 crystals, our DFT code's and VASP's mean charges of an element differed by 0.01 e in the median, and by about 0.3 e at most, in perchlorates, where our DFT code's match a calculation with all the electrons."}, "notes": ["Sites are numbered by element in the order of the structure's list, and are given only where an element's atoms differ by 0.05 e or more.", "A Bader charge is not an oxidation state: in a salt it's usually smaller, and in an alloy it also counts how the atoms share the space.", "Our own script averages the atoms' charges, and gives any maximum of the density on a bond between two like atoms of a non-metal or metalloid to those atoms.", "The remaining notes are on the crystal's structure and ground state.", "The gap in r²SCAN is typically 20 to 30% too narrow, by our tests."], "structure": {"cell": {"a": 6.914, "b": 6.657, "c": 6.867, "alpha": 87.32, "beta": 83.97, "gamma": 84.15}, "sites": [["Li", "2i", 0.1845, 0.4258, 0.133], ["Li", "2i", 0.3052, 0.8613, 0.5458], ["Pd", "1a", 0, 0, 0], ["P", "2i", 0.1875, 0.3019, 0.6895], ["S", "2i", 0.0938, 0.7939, 0.2685], ["S", "2i", 0.1741, 0.5898, 0.7769], ["S", "2i", 0.307, 0.1102, 0.9013], ["S", "2i", 0.3325, 0.2391, 0.4261]], "relaxed_in": "r²SCAN", "starting_structure": "a calculated one from the Open Quantum Materials Database"}, "values": {"mean_charges_e": {"Li": 0.9, "Pd": 0.39, "P": 1.57, "S": -0.89}, "charges_of_unlike_sites_e": {"S1": -0.77, "S2": -1.02, "S3": -0.72, "S4": -1.07}, "mean_basin_volumes_Å3": {"Li": 4.0, "Pd": 18.2, "P": 10.5, "S": 31.6}}, "ground_state": {"method": "r²SCAN", "program": "our DFT code", "energy_above_hull_meV_per_atom": 24, "magnetic_order": "none"}, "run_times": {"this_property": ["Our DFT code, r²SCAN single point with Bader charges (15 atoms, 128 k-points): 6 s on 16 vCPUs (AMD EPYC)."]}}